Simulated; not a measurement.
{"subject": "Segregation of Cl in place of Si to the coincidence interface of tetragonal WSi2(110) with Si-terminated 3C-SiC(111)", "series": ["Guests in place of Si at the coincidence interface of tetragonal WSi2(110) with Si-terminated 3C-SiC(111), in which the guest changes", "Cl in place of Si at the interfaces of WSi2 (C11b), in which the other material or the faces that meet changes"], "method": "Plane-wave PAW r²SCAN, at a cutoff of 390 eV, with no spin–orbit coupling, zero-point energy or entropy. The periodic cell has 144 sites and one guest for every 0.71 nm² of the interface, 9.0 Å from its images. Its size is fixed, and its second interface, whose atoms are held, is 13.6 Å away across the WSi2. The learned potential PET-MAD proposed forms at the interface from 63 starts. r²SCAN relaxed 7 of those forms, mostly the likeliest to be lowest. The perfect crystal, in a cell of 81 sites, was searched likewise. Throughout, the perfect crystal included, the guest replaces one Si atom. It may prefer another sort of site, which isn't compared here. A guest beside a vacancy wasn't tried, and a large one may lie lower there. Nor was it tried on the sites of the SiC or inside that, where it may lie lower. Relaxations ran to 0.015 eV/Å, looser than the program's default, on 6 k-points with a Gaussian smearing of 0.25 eV. Each energy is a single point on 35 k-points, at a smearing of 0.15 eV, with a search for lower electronic states, extrapolated to no smearing. In those the program solves a few k-points and interpolates to the rest, which isn't its default, and the search's trials take a coarser mesh. The other cells' meshes are about as dense. The other methods are such single points on r²SCAN's lowest structures, scaled to their own volume of WSi2: PBEsol (390 eV, lengths × 0.9988) and RPBE (390 eV, lengths × 1.011). Neighbours are an element's atoms up to 1.25 times as far as its nearest. A segregation energy is a form's energy less that of the guest's lowest form in the perfect crystal, so a negative one means that the interface binds it. The perfect crystal's lowest form was also relaxed in r²SCAN in a cell of 432 sites. That changes its lowest energy by +0.04 eV in r²SCAN, +0.04 eV in PBEsol and +0.04 eV in RPBE, and the segregation energies count from there. Whether the guest would dissolve or precipitate isn't tested.", "known_errors": "In our tests on 6 cases at interfaces, twice the area moved the lowest segregation energy by 0.04 eV on average (8% of the mean size, and at most 0.11 eV), and the change in the work of separation by 0.07 eV on average (8% of the mean size, and at most 0.18 eV). Harder searches on other potentials found a form over 0.05 eV lower, in the bulk or at the interface, in none of 20 random cases, and on the faces in 4 of 20. None of those tests had a compound wire or SiO2. In MoSi2 and WSi2 a defect's energy can converge slowly with the cell's size. So a weak binding's sign may differ at a lower coverage. ", "lab_check": "Too few measurements could be compared to pass or fail our segregation energies at interfaces. Against the only one, a loosely measured enthalpy at Al's interface with Al₂O₃, r²SCAN bound the guest too weakly, by 57% of the measured size.", "clean_interface": {"method": "r²SCAN", "surface_cells_of_wire_and_partner": [4, 9], "angle_between_their_shortest_lattice_vectors_deg": 0.2, "wire_strain_percent": 0, "partner_principal_strains_percent": [-1.7, -2.5], "wire_thickness_A": 13.6, "partner_thickness_A": 10.5, "wire_atoms_in_a_full_layer": 12, "wire_atoms_added_at_the_interface": 0, "wires_outer_layers": [{"atoms": 12, "spacing_from_the_partners_first_layer_A": 2.44}], "pairs_across_the_interface": {"Si-C": {"shortest_A": 3.12}, "Si-Si": {"shortest_A": 2.34, "within_2.66_A": {"pairs_per_nm2": 2.8, "mean_A": 2.35}}, "W-C": {"shortest_A": 3.35}, "W-Si": {"shortest_A": 2.52, "within_3.28_A": {"pairs_per_nm2": 9.9, "mean_A": 2.79}}}, "work_of_separation_J_m2": 3.45, "work_of_parting_one_layer_within_the_wire_J_m2": 3.96, "found_by": "learned potentials' searches over translations and the number of the wire's formula units, with the lowest forms relaxed in r²SCAN. The orientation and termination were chosen, and the interface was kept sharp."}, "in_the_perfect_crystal": [{"form": "in place of Si", "r²SCAN": {"site_without_the_guest": {"neighbours": "9 Si at a mean 2.88 Å and 5 W at a mean 2.61 Å", "Voronoi_volume_A3": 13.4}, "guest_to_neighbours_A": {"W": [2.4, 2.79, 2.79, 2.79, 2.79], "Si": [2.63, 2.63, 2.63, 2.63, 2.82, 3.2, 3.2, 3.2, 3.2]}, "guest_Voronoi_volume_A3": 14.4, "largest_move_of_the_host_A": 0.11, "guest_Bader_charge_e": -0.72, "guest_Hirshfeld_moment_muB": 0.0}, "PBEsol": {"guest_Hirshfeld_moment_muB": 0.0}, "RPBE": {"guest_Hirshfeld_moment_muB": 0.0}}], "at_the_interface": [{"form": "in place of Si, 1.0 Å from the plane (the roomiest site)", "such_places_per_nm2": 1.41, "r²SCAN": {"site_without_the_guest": {"neighbours": "5 Si at a mean 2.61 Å and 4 W at a mean 2.68 Å", "Voronoi_volume_A3": 14.8}, "guest_off_that_site_A": 0.39, "guest_to_neighbours_A": {"Si": [2.21], "W": [2.65, 2.67, 2.67, 3.32]}, "guest_Voronoi_volume_A3": 16.4, "largest_move_of_the_host_A": 0.24, "guest_Bader_charge_e": -0.79, "guest_Hirshfeld_moment_muB": 0.0, "segregation_energy_eV": -3.66}, "PBEsol": {"guest_Hirshfeld_moment_muB": 0.0}, "RPBE": {"guest_Hirshfeld_moment_muB": 0.0}}, {"form": "in place of Si, 1.0 Å from the plane", "such_places_per_nm2": 1.41, "r²SCAN": {"site_without_the_guest": {"neighbours": "5 Si at a mean 2.60 Å and 4 W at a mean 2.66 Å", "Voronoi_volume_A3": 14.5}, "guest_off_that_site_A": 0.38, "guest_to_neighbours_A": {"Si": [2.18], "W": [2.6, 2.64, 2.64]}, "guest_Voronoi_volume_A3": 15.9, "largest_move_of_the_host_A": 0.22, "guest_Bader_charge_e": -0.81, "guest_Hirshfeld_moment_muB": 0.0, "segregation_energy_eV": -3.08}}, {"form": "in place of Si, 1.2 Å from the plane", "such_places_per_nm2": 2.82, "r²SCAN": {"site_without_the_guest": {"neighbours": "8 Si at a mean 2.82 Å, 4 W at a mean 2.62 Å and 1 C at a mean 3.15 Å", "Voronoi_volume_A3": 14.3}, "guest_off_that_site_A": 0.41, "guest_to_neighbours_A": {"W": [2.56, 2.67, 2.74, 3.08], "Si": [2.66, 2.67, 2.73, 2.76, 2.78, 2.9, 3.29], "C": [2.95, 3.53, 3.63]}, "guest_Voronoi_volume_A3": 15.5, "largest_move_of_the_host_A": 0.25, "guest_Bader_charge_e": -0.71, "guest_Hirshfeld_moment_muB": 0.0, "segregation_energy_eV": -2.37}}, {"form": "in place of Si, 0.6 Å from the plane", "such_places_per_nm2": 1.41, "r²SCAN": {"site_without_the_guest": {"neighbours": "8 Si at a mean 2.83 Å, 4 W at a mean 2.61 Å and 1 C at a mean 3.12 Å", "Voronoi_volume_A3": 14.3}, "guest_off_that_site_A": 1.07, "guest_to_neighbours_A": {"Si": [2.17, 2.44], "W": [2.49, 2.6], "C": [2.83, 3.09, 3.35]}, "guest_Voronoi_volume_A3": 16.2, "largest_move_of_the_host_A": 0.7, "guest_Bader_charge_e": -0.88, "guest_Hirshfeld_moment_muB": 0.0, "segregation_energy_eV": -2.34}}, {"form": "in place of Si, 1.2 Å from the plane", "such_places_per_nm2": 2.82, "r²SCAN": {"site_without_the_guest": {"neighbours": "7 Si at a mean 2.77 Å, 4 W at a mean 2.62 Å and 3 C at a mean 3.60 Å", "Voronoi_volume_A3": 14.4}, "guest_to_neighbours_A": {"W": [2.56, 2.58, 2.6, 2.67], "Si": [2.7, 2.71, 2.72, 2.77, 2.93, 2.97, 3.19, 3.22], "C": [3.21, 3.84, 3.87]}, "guest_Voronoi_volume_A3": 15.2, "largest_move_of_the_host_A": 0.18, "guest_Bader_charge_e": -0.69, "guest_Hirshfeld_moment_muB": 0.0, "segregation_energy_eV": -2.28}}, {"form": "in place of Si, 0.6 Å from the plane", "such_places_per_nm2": 1.41, "r²SCAN": {"site_without_the_guest": {"neighbours": "4 W at a mean 2.62 Å, 8 Si at a mean 2.83 Å and 3 C at a mean 3.60 Å", "Voronoi_volume_A3": 14.5}, "guest_off_that_site_A": 1.16, "guest_to_neighbours_A": {"Si": [2.2, 2.42], "W": [2.52, 2.54], "C": [2.91, 3.0, 3.42]}, "guest_Voronoi_volume_A3": 16.7, "largest_move_of_the_host_A": 0.83, "guest_Bader_charge_e": -0.86, "guest_Hirshfeld_moment_muB": 0.0, "segregation_energy_eV": -2.26}}, {"form": "in place of Si, 3.5 Å from the plane (the tightest site)", "such_places_per_nm2": 1.41, "r²SCAN": {"site_without_the_guest": {"neighbours": "5 W at a mean 2.59 Å and 9 Si at a mean 2.88 Å", "Voronoi_volume_A3": 13.2}, "guest_to_neighbours_A": {"W": [2.37, 2.49, 2.56, 2.82, 2.85], "Si": [2.61, 2.72, 2.73, 2.74, 2.78, 3.1, 3.2, 3.21]}, "guest_Voronoi_volume_A3": 14.0, "largest_move_of_the_host_A": 0.25, "guest_Bader_charge_e": -0.73, "guest_Hirshfeld_moment_muB": 0.0, "segregation_energy_eV": -0.96}}], "lowest_form": {"segregation_energy_eV": {"r²SCAN": -3.66, "PBEsol": -3.14, "RPBE": -3.12}, "agreement": "The methods agree on the sign. In r²SCAN, PBEsol and RPBE the interface binds the guest. They span 0.54 eV, or 15% of the largest."}, "cohesion": {"method": "The cell is parted between its two materials by 13 Å of vacuum, with a dipole correction, and relaxed. The change in the work of separation is the guest's energy on the faces less that in its lowest form at the interface (Rice and Wang's measure), so a positive one strengthens it and a negative one embrittles it. This is ideal brittle parting, with no plasticity, and it matters only as far as the guest gathers there. r²SCAN relaxed 2 of the potential's forms on the faces. The two materials stay joined at the cell's second interface.", "lab_check": "This sort missed its lab check, of the sign of a guest's effect on adhesion. With the guest in the lowest form that counted on either face, r²SCAN (in some cases r²SCAN+rVV10) had the right sign in 12 of 13 cases where it lowers a measured adhesion, and in 6 of 11 where it raises one (3 of 11 before we found values on oxides' faces unsound, and stopped counting them). With the guest kept on the wire's face those were 9 of 13 and 9 of 11. Most of the measurements are loose, and a bare face can be far more reactive than a real one.", "doubts": ["Some of these results are doubtful; see the notes after them."], "with_the_guest_on_the_face_of_the_wire": {"form": "2.4 Å beyond the outermost plane of the face of WSi2, with one Si site left empty 3.4 Å away", "r²SCAN": {"site_without_the_guest": {"neighbours": "4 Si at a mean 2.62 Å and 4 W at a mean 2.62 Å"}, "guest_off_that_site_A": 3.35, "guest_to_neighbours_A": {"W": [2.32]}, "largest_move_of_the_host_A": 0.21, "guest_Bader_charge_e": -0.57, "guest_Hirshfeld_moment_muB": 0.0, "change_in_work_function_eV": 0.57, "segregation_energy_eV": -5.58}, "PBEsol": {"guest_Hirshfeld_moment_muB": 0.0}, "RPBE": {"guest_Hirshfeld_moment_muB": 0.0}, "change_in_work_of_separation_eV_per_guest": {"r²SCAN": -1.92, "PBEsol": -1.54, "RPBE": -2.2}, "at_this_coverage": {"r²SCAN": {"J_m2": -0.43, "percent_of_the_clean_work": -12.6}}, "agreement": "The methods agree on the sign. In r²SCAN, PBEsol and RPBE it lowers the work of this parting, which isn't the easiest. They span 0.66 eV, or 30% of the largest."}, "with_the_guest_on_the_face_of_the_other_material": {"form": "2.1 Å beyond the outermost plane of the face of SiC, with one Si site left empty on the other face", "r²SCAN": {"site_without_the_guest": {"neighbours": "4 Si at a mean 2.62 Å and 4 W at a mean 2.62 Å"}, "guest_to_neighbours_A": {"Si": [2.08]}, "largest_move_of_the_host_A": 0.07, "guest_Bader_charge_e": -0.8, "guest_Hirshfeld_moment_muB": 0.1, "change_in_work_function_eV": 0.06, "segregation_energy_eV": -6.28}, "PBEsol": {"guest_Hirshfeld_moment_muB": 0.1}, "RPBE": {"guest_Hirshfeld_moment_muB": 0.09}, "change_in_work_of_separation_eV_per_guest": {"r²SCAN": -2.62, "PBEsol": -2.24, "RPBE": -2.84}, "at_this_coverage": {"r²SCAN": {"J_m2": -0.59, "percent_of_the_clean_work": -17.2}}, "agreement": "The methods agree on the sign. In r²SCAN, PBEsol and RPBE it lowers the work of separation of the interface. They span 0.60 eV, or 21% of the largest."}, "notes_on_the_results": {"doubts": ["In r²SCAN, PBEsol and RPBE, on the faces, the cell without the guest is magnetic, and the guest can change its moments."]}}, "structure": {"about": "The lowest form at the interface, relaxed in r²SCAN, in Å, from the guest outwards. The interface is normal to z.", "cell": [[9.029, 0.0, 0.0], [4.459, 7.851, 0.0], [-0.456, -0.265, 24.148]], "atoms": "Cl 0.00 0.00 0.00; Si 0.01 0.00 2.21; W -2.22 -1.29 -0.67; W 0.00 2.59 -0.64; W 2.26 -1.28 -0.64; Si 2.32 1.35 -0.82; Si -2.36 1.39 -0.73; Si 0.04 -2.74 -0.73; C -1.50 -0.87 2.58; C 0.00 1.76 2.60; C 1.53 -0.87 2.60; Si -1.10 -0.64 -2.91; W 1.17 0.68 -3.03; Si -2.97 -0.05 1.77; Si -1.51 -2.56 1.77; Si 1.41 2.62 1.77; Si 2.98 -0.07 1.77; Si -1.43 2.65 1.80; Si 1.60 -2.55 1.80; Si -1.10 1.94 -2.88; Si 1.14 -1.91 -2.88; C 2.98 1.74 2.33; C -2.99 1.75 2.36; C 0.04 -3.46 2.36; Si 1.11 3.28 -2.91; Si 3.40 -0.66 -2.90; W -3.37 0.66 -2.98; W -1.09 -3.26 -2.98; Si 2.27 3.92 -0.67; Si 4.53 0.04 -0.67; Si -1.50 -0.87 4.45; Si 0.00 1.77 4.46; Si 1.54 -0.87 4.46; Si -3.34 -1.94 -2.85; Si 3.38 1.97 -3.01; Si -4.47 -2.60 -0.47; C -2.97 -3.49 2.47; C -4.50 -0.86 2.47; Si 0.02 0.01 -5.21; W 4.50 2.62 -0.88; C 1.53 0.89 5.02; C -1.51 0.89 5.03; C 0.02 -1.75 5.03; Si 4.51 2.62 1.66; Si 3.00 1.75 4.27; Si -4.48 -2.61 1.87; Si -3.00 1.75 4.30; Si 0.04 -3.47 4.30; W -2.23 -1.30 -5.20; Si -2.25 1.32 -5.20; Si 0.03 -2.61 -5.20; Si 2.25 1.31 -5.22; W 0.00 2.63 -5.21; W 2.29 -1.31 -5.21; C -3.01 -1.75 5.01; C -0.02 3.51 5.05; C 3.05 -1.75 5.05; Si -4.50 -0.86 4.35; Si -2.97 -3.49 4.35; C 3.00 3.48 4.94; C 4.51 0.89 4.94; Si 2.25 3.94 -5.21; Si 4.54 0.01 -5.21; W -5.59 -3.26 -2.91; Si 1.53 0.89 6.89; Si -1.51 0.89 6.90; Si 0.03 -1.75 6.90; Si 5.66 3.29 -2.97; Si -4.48 -2.61 -5.17; C -5.98 -3.48 2.50; W 4.52 2.63 -5.23; C 0.03 0.01 7.51; Si -1.11 -0.65 -7.47; W 1.14 0.66 -7.47; Si -3.00 -1.75 6.88; Si -0.03 3.51 6.93; Si 3.04 -1.76 6.93; Si -1.12 1.97 -7.47; Si 1.16 -1.95 -7.47; Si 6.75 3.93 -0.67; C -3.02 0.00 7.47; C -1.49 -2.63 7.47; C 1.49 2.63 7.51; C 3.02 -0.01 7.51; C -1.52 2.61 7.58; C 1.52 -2.61 7.58; Si -5.98 -3.48 4.38; W -3.38 0.66 -7.46; W -1.09 -3.26 -7.46; Si 1.12 3.28 -7.47; Si 3.40 -0.65 -7.47; Si 4.51 0.88 6.84; Si 3.00 3.49 6.84; Si -3.34 -1.95 -7.47; Si 3.39 1.97 -7.49; C 6.00 3.49 4.98; C 4.50 2.62 7.50; C -4.48 -2.61 7.59; Si 0.04 0.02 9.39; Si 6.78 3.94 -5.19; Si 6.01 3.50 6.90; Si 0.03 0.01 -9.80; Si -3.01 0.00 9.34; Si -1.48 -2.62 9.34; W -5.60 -3.26 -7.44; Si 1.51 2.64 9.39; Si 3.04 0.01 9.39; Si 5.62 3.27 -7.48; Si -1.53 2.62 9.51; Si 1.53 -2.62 9.51; W -2.23 -1.30 -9.69; C -1.48 -0.86 9.88; W 0.00 2.63 -9.69; W 2.28 -1.30 -9.69; Si -2.26 1.29 -9.75; Si 0.01 -2.60 -9.75; Si 2.25 1.31 -9.81; C 0.04 1.74 10.14; C 1.53 -0.83 10.14; C 2.99 1.74 9.95; C -3.07 1.69 10.08; C -0.04 -3.50 10.08; Si 4.49 2.62 9.39; Si 4.53 0.03 -9.77; Si 2.26 3.93 -9.77; Si -4.48 -2.61 9.50; Si -4.47 -2.60 -9.69; W 4.51 2.62 -9.71; C -4.47 -0.82 10.08; C -2.92 -3.48 10.08; Si -1.54 -0.90 11.76; W 1.14 0.66 -11.97; Si -1.16 1.96 -11.95; Si 1.14 -1.98 -11.95; C -6.00 -3.49 10.09; Si 2.95 1.71 11.83; Si 6.76 3.93 -9.68; W -3.37 0.65 -12.00; W -1.10 -3.25 -12.00; Si -3.33 -1.94 -11.90; Si 1.08 3.28 -12.04; Si 3.39 -0.68 -12.04; W -5.60 -3.26 -11.83; Si 5.64 3.28 -11.94"}, "run_times": ["relaxations with the learned potential PET-MAD, which propose the guest's sites, 3 runs (81 to 144 atoms): 55 to 231 s each on 16 vCPUs (AMD EPYC, Intel Xeon).", "r²SCAN relaxation, 18 runs (81 to 144 atoms): 36 to 1,514 s each on 8 vCPUs (AMD EPYC, Intel Xeon).", "r²SCAN single point, with a search for lower electronic states, in the DFT code, 4 runs (81 atoms): 214 to 248 s each on 8 vCPUs (AMD EPYC, Intel Xeon).", "PBEsol stresses of the perfect crystal, for its lattice, in the DFT code (3 atoms): 22 s on 16 vCPUs (AMD EPYC).", "PBEsol single point, with a search for lower electronic states, in the DFT code, 4 runs (81 atoms): 112 to 172 s each on 8 vCPUs (AMD EPYC, Intel Xeon).", "RPBE stresses of the perfect crystal, for its lattice, in the DFT code (3 atoms): 25 s on 16 vCPUs (AMD EPYC).", "RPBE single point, with a search for lower electronic states, in the DFT code, 4 runs (81 atoms): 104 to 153 s each on 8 vCPUs (AMD EPYC, Intel Xeon).", "r²SCAN single point, with a search for lower electronic states, in the DFT code, 10 runs (144 atoms): 205 to 1,603 s each on 16 vCPUs (AMD EPYC, Intel Xeon).", "PBEsol single point, with a search for lower electronic states, in the DFT code, 3 runs (144 atoms): 219 to 1,741 s each on 16 vCPUs (Intel Xeon).", "PBEsol single point, with a search for lower electronic states, in the DFT code, 2 runs (144 atoms): 21 to 45 s each on one H200.", "RPBE single point, with a search for lower electronic states, in the DFT code, 3 runs (144 atoms): 160 to 692 s each on 16 vCPUs (AMD EPYC, Intel Xeon).", "RPBE single point, with a search for lower electronic states, in the DFT code, 2 runs (144 atoms): 16 to 47 s each on one H200.", "r²SCAN single point, with a search for lower electronic states, in the DFT code (144 atoms): 60 s on one H200.", "r²SCAN relaxation (432 atoms): 26 s on one H100.", "r²SCAN single point, with a search for lower electronic states, in the DFT code, 2 runs (432 atoms): 44 to 55 s each on one H100.", "PBEsol single point, with a search for lower electronic states, in the DFT code, 2 runs (432 atoms): 23 to 32 s each on one H100.", "RPBE single point, with a search for lower electronic states, in the DFT code, 2 runs (432 atoms): 29 to 35 s each on one H100."]}